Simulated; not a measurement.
{"formula": "LiCaAl3N4", "space_group": "I4_1/a", "property": "orbital make-up of the electronic states", "method": {"name": "r²SCAN, with Löwdin's projections of the states", "program": "our DFT code", "known_error": "In our tests on 61 crystals, our DFT code and VASP agreed within 0.05 eV on a centre and 1 point on a share nine times in ten, but another choice of orbitals often changes a share by 10 to 60% of itself, and typically moves a centre by 0.1 eV, or by 0.3 for an early metal's d and 0.7 for a metal's p."}, "notes": ["Our DFT code projects the states on free atoms' orbitals, made orthogonal by Löwdin's method, and our own script averages over energy, so counts and shares are approximate.", "A shell's centre is the mean energy of the middle 80% of its filled states, over all its element's atoms, and its marks are the means around their 10% and 90% points. Its count includes its share of the bonds, so a formally empty shell has one too.", "What a shell has below the lowest energy that is counted, as in the 2s bands of N, O and F, is left out, so its count can be short.", "Energies are from the valence-band top, and states are counted down to −12 eV. A shell may have gaps between its marks, so its centre is a mean and needn't be a level. Weight in a distant band can pull a mark far out, and the centre too.", "The shares of the highest filled and the lowest empty state are means over any states that are degenerate with them. Those within 0.3 eV can differ, since a flatter band nearby can outweigh that state.", "The rest of the states lies in shells that aren't named, such as most elements' outer s, or in no orbital, as between the atoms. Most metals' empty p shells aren't projected on, so their neighbours' counts and shares take in part of that weight.", "The empty d shell of Ca is projected on for the shares, and not for the counts.", "The d shell of Ca is wide enough to take in part of the neighbours' states, so its weight in the filled states can be too high.", "The remaining notes are on the crystal's structure and ground state.", "The gap in r²SCAN is typically 20 to 30% too narrow, by our tests."], "values": {"filled_shells": {"Al 3p": {"electrons_per_atom": 0.9, "centre_eV": -3.22, "lower_mark_eV": -5.0, "upper_mark_eV": -1.4}, "N 2p": {"electrons_per_atom": 4.7, "centre_eV": -2.22, "lower_mark_eV": -4.9, "upper_mark_eV": -0.6}}, "shares_within_0.3_eV_of_the_valence_band_top_percent": {"N 2p": 92, "Ca 3d": 2, "Al 3p": 2, "the rest": 4}, "shares_within_0.3_eV_of_the_conduction_band_bottom_percent": {"Ca 3d": 70, "Al 3p": 16, "N 2p": 4, "the rest": 10}, "shares_of_the_highest_filled_state_percent": {"N 2p": 94, "Ca 3d": 2, "Al 3p": 1, "the rest": 3}, "shares_of_the_lowest_empty_state_percent": {"Ca 3d": 43, "Al 3p": 34, "N 2p": 4, "the rest": 19}}, "structure": {"origin_choice": 2, "cell": {"a": 11.144, "c": 12.831}, "sites": [["Li", "16f", 0.0154, 0.1042, 0.3158], ["Ca", "16f", 0.2327, 0.4941, 0.8157], ["Al", "16f", 0.0209, 0.0899, 0.0592], ["Al", "16f", 0.0223, 0.0854, 0.5662], ["Al", "16f", 0.0334, 0.0796, 0.8086], ["N", "16f", 0.0603, 0.4202, 0.9314], ["N", "16f", 0.0654, 0.4072, 0.6908], ["N", "16f", 0.0789, 0.4134, 0.1779], ["N", "16f", 0.0841, 0.4255, 0.4506]], "relaxed_in": "r²SCAN", "starting_structure": "a measured one from the Crystallography Open Database"}, "ground_state": {"method": "r²SCAN", "program": "our DFT code", "energy_above_hull_meV_per_atom": 11, "magnetic_order": "none"}, "run_times": {"this_property": ["Our DFT code, r²SCAN single point with density of states, 2 runs (72 atoms, 4×4×4 k-mesh, 7×7×7 k-mesh for the density of states): 87 s to 2.1 min each on 16 vCPUs (AMD EPYC).", "Of these, the runs added for the analysis of the shells (methods run: r²SCAN) used 33 vCPU-minutes.", "Of these, the runs added for the analysis of the band edges (methods run: r²SCAN) used 23 vCPU-minutes.", "A calculation may also rest on runs that weren't added for it."]}}